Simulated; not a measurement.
{"material": "PtSi on CdZnTe₂(001)", "family": "semiconductors under one contact", "design": {"semiconductor": "CdZnTe2", "face": "(001)", "contact": "PtSi"}, "name": "PtSi on CdZnTe₂(001)", "semiconductor": "CdZnTe2", "semiconductor_face": "(001)", "contact": "PtSi", "contact_structure": "MnP type", "contact_space_group": "Pnma", "spin": "none, so any magnetic order is left out", "terminating_element": null, "segregated_element": null, "method": "Periodic cells of alternating semiconductor and contact, each with two interfaces and its own orientation of the contact, which takes the strain. The learned potential PET-MAD chose each cell's endings and arrangement. Our DFT code then relaxed all but the semiconductor's middle in r²SCAN (PAW, 480 eV). A barrier joins r²SCAN's Fermi level to the bulk's HSE06 band edges through the electrostatic potential in that middle, with spin–orbit coupling in the valence edge. It and the interface energy are means of the cell's two interfaces. The interface energy is against the bulk semiconductor and the strained contact, whose strain energy is the learned potential's, at the chemical potentials given, which are in the middle of any range that is left free, and against the pure element for any added atoms. That with no reservoir has each cell at the potentials that favour it least, of those that the two crystals allow with the difference between the two mixed elements held as given. A relaxation has settled once its forces are under 0.12 eV/Å and the next step promises under 0.03 eV, or once they are under 0.35 eV/Å and two steps have gained under 0.03 eV.", "check_against_measurements": {"summary": "The calculated electron barriers were compared with 84 published values, for cleanly laid metals and a few silicides on 16 semiconductors, and their difference between two semiconductors under one contact was 0.42 eV off (root mean square), or 0.38 eV without two partly finished cases. Diamond, SiC, GaN and ZnO were then set aside, as their barriers had been 0.6 to 1.2 eV off in separate checks of changing the contact, and on the other eleven it was 0.30 eV off, against 0.58 eV for predicting none, with barriers that were 0.16 eV too low on average, and nearly 0.4 eV on ZnS, ZnTe and CdTe. The difference between two contacts on one III–V crystal was worse than predicting none, and so was that between two nitrides or other such compounds on Si or Ge. On Ge, counting a later comparison, six of the seven contacts that were calculated under 0.35 eV measure 0.49 to 0.60. The ordered alloys, InAs, GaSb, AlSb, AlP, BP, BAs, BeTe, CdSe, the polar faces of CdS, compound contacts on any of these but Si and Ge, hole barriers, interface energies and the effect of changing the face are unchecked.", "properties": {"electron barrier": {"bar": "missed, with an error in a change of 0.42 eV, against a bar of 0.40 and 1.50 for predicting no change, once two partly finished cases are counted", "least_change_taken_as_resolved": "0.45 eV"}}, "failed": {"a barrier's change between two contacts on one III–V crystal": "an error in a change of 0.22 eV, against a bar of 0.40 and 0.17 for predicting no change", "a barrier's change between two nitrides or other such compounds on Si or Ge": "an error in a change of 0.36 eV, against a bar of 0.40 and 0.26 for predicting no change"}}, "notes": ["every interface is clean and at 0 K; the search lets the outer 3 to 4 Å of each crystal mix, which for a reactive metal can take up most or all of the contact, as that may be only 11 Å thick", "the search is short and can miss the lowest arrangement, and the barriers have no image lowering or band bending", "the k-mesh is shifted to leave out the zone's centre, so states at a band's very edge aren't sampled; a negative barrier means that the Fermi level lies in the band, and its size is rough", "VASP supplied the band edges' small steps from the k-mesh to the true extrema, and the spin–orbit shift", "the two mixed elements' chemical potentials differ as the energies of formation of CdTe and ZnTe do, or as nearly as the contact allows", "CdZnTe₂ is an ordered crystal, which stands for the alloy with equal parts", "a parent compound's calculated gap is 0.2 to 0.4 eV too narrow, so this crystal's is probably narrower than the real alloy's"], "caution": "Some of these results are doubtful; see the notes after them.", "electron_barrier_eV": 0.73, "hole_barrier_eV": 0.74, "hse06_band_gap_eV": 1.48, "interface_energy_J_per_m2": 0.64, "interface_energy_with_no_reservoir_J_per_m2": 1.21, "values_are": "means over the cells", "cells_without_a_result": 0, "barrier_standard_error_eV": 0.19, "barrier_standard_error_is": "from these cells' scatter", "chemical_potentials_against_the_elements_eV": {"Cd": -0.56, "Zn": -0.56, "Te": -0.56, "Pt": -0.69, "Si": -0.69}, "cells": [{"contact_face": "(110)", "contact_strains_percent": [6.2, -5.4], "area_angstrom2": 39.9, "formula": "Cd8Pt18Si16Te18Zn8", "electron_barrier_eV": 0.55, "hole_barrier_eV": 0.93, "interface_energy_J_per_m2": 0.55, "k_mesh": [4, 4, 1], "largest_force_eV_per_angstrom": 0.031, "relaxation_settled": true, "thickest_mixed_layer_angstrom": 0.0, "contact_atoms": 34, "contact_atoms_over_3.6_angstrom_from_the_semiconductors": 26, "structure_from_the_learned_potential": {"lattice_angstrom": [[4.468, 4.468, 0.0], [-4.468, 4.468, 0.0], [-1.613, 1.62, 40.921]], "species": ["Pt", "Pt", "Si", "Si", "Pt", "Pt", "Si", "Si", "Pt", "Pt", "Te", "Te", "Cd", "Cd", "Te", "Te", "Zn", "Zn", "Te", "Te", "Cd", "Cd", "Te", "Te", "Zn", "Zn", "Te", "Te", "Cd", "Cd", "Te", "Te", "Zn", "Zn", "Te", "Te", "Cd", "Cd", "Te", "Te", "Zn", "Zn", "Te", "Te", "Pt", "Pt", "Si", "Si", "Pt", "Pt", "Si", "Si", "Pt", "Pt", "Si", "Si", "Pt", "Pt", "Si", "Si", "Pt", "Pt", "Si", "Si", "Pt", "Pt", "Si", "Si"], "cartesian_positions_angstrom": [[-1.373, 5.599, -17.48], [3.177, 5.707, -17.481], [-3.68, 4.571, -16.692], [-1.17, 3.418, -16.265], [1.076, 6.758, -16.079], [1.09, 2.375, -16.029], [2.124, 4.565, -15.476], [-1.13, 6.512, -15.073], [-0.068, 4.523, -14.441], [-0.268, 8.624, -14.431], [-2.363, 4.412, -12.904], [2.173, 4.505, -12.579], [-2.252, 6.561, -11.069], [-2.193, 2.366, -10.97], [-0.017, 6.697, -9.332], [0.03, 2.237, -9.288], [-0.01, -0.013, -7.834], [0.011, 4.481, -7.829], [2.234, 4.468, -6.376], [-2.234, 4.468, -6.376], [2.234, 2.234, -4.653], [2.234, 6.702, -4.653], [0.0, 6.702, -2.929], [0.0, 2.234, -2.929], [0.0, 0.0, -1.464], [0.0, 4.468, -1.464], [2.234, 4.468, 0.0], [-2.234, 4.468, 0.0], [2.234, 2.234, 1.724], [2.234, 6.702, 1.724], [0.0, 6.702, 3.447], [0.0, 2.234, 3.447], [0.0, 0.0, 4.912], [0.0, 4.468, 4.912], [2.234, 4.468, 6.376], [-2.234, 4.468, 6.376], [2.212, 2.227, 8.092], [2.26, 6.709, 8.087], [0.004, 6.707, 9.806], [-0.004, 2.212, 9.872], [0.082, 4.492, 11.241], [4.345, 4.424, 11.309], [-2.215, 4.42, 12.607], [2.175, 4.356, 12.884], [2.288, 6.648, 14.45], [1.931, 1.99, 14.449], [-0.184, 1.123, 15.085], [-2.138, 4.374, 15.495], [0.137, 7.803, 16.033], [0.056, 3.325, 16.095], [1.183, 5.544, 16.273], [2.336, 3.039, 16.711], [-1.001, 5.423, 17.49], [3.367, 5.345, 17.487], [-3.296, 4.3, 18.002], [-0.843, 3.131, 18.407], [1.372, 2.063, 18.919], [1.399, 6.552, 18.995], [2.439, 4.298, 19.501], [-0.859, 6.299, 19.897], [0.223, 4.064, 20.452], [0.209, 8.554, 20.477], [-2.029, 2.998, 21.038], [0.436, 1.829, 21.431], [-1.772, 5.26, 21.938], [2.67, 5.227, 22.014], [-0.73, 7.486, 22.528], [0.442, 5.028, 22.93]]}, "structure_relaxed_in_r2scan": {"lattice_angstrom": [[4.468, 4.468, 0.0], [-4.468, 4.468, 0.0], [-1.676, 1.722, 40.799]], "species": ["Pt", "Pt", "Si", "Si", "Pt", "Pt", "Si", "Si", "Pt", "Pt", "Te", "Te", "Cd", "Cd", "Te", "Te", "Zn", "Zn", "Te", "Te", "Cd", "Cd", "Te", "Te", "Zn", "Zn", "Te", "Te", "Cd", "Cd", "Te", "Te", "Zn", "Zn", "Te", "Te", "Cd", "Cd", "Te", "Te", "Zn", "Zn", "Te", "Te", "Pt", "Pt", "Si", "Si", "Pt", "Pt", "Si", "Si", "Pt", "Pt", "Si", "Si", "Pt", "Pt", "Si", "Si", "Pt", "Pt", "Si", "Si", "Pt", "Pt", "Si", "Si"], "cartesian_positions_angstrom": [[-1.366, 5.57, -17.425], [3.147, 5.694, -17.436], [-3.67, 4.549, -16.692], [-1.211, 3.388, -16.203], [1.023, 6.742, -16.048], [1.028, 2.348, -15.984], [2.051, 4.548, -15.461], [-1.195, 6.54, -15.026], [-0.132, 4.54, -14.4], [-0.328, 8.672, -14.436], [-2.396, 4.389, -12.886], [2.145, 4.527, -12.572], [-2.245, 6.568, -11.098], [-2.166, 2.36, -10.948], [-0.016, 6.703, -9.325], [0.054, 2.24, -9.262], [-0.011, -0.014, -7.837], [0.01, 4.491, -7.833], [2.234, 4.468, -6.376], [-2.234, 4.468, -6.376], [2.234, 2.234, -4.653], [2.234, 6.702, -4.653], [0.0, 6.702, -2.929], [0.0, 2.234, -2.929], [0.0, 0.0, -1.464], [0.0, 4.468, -1.464], [2.234, 4.468, 0.0], [-2.234, 4.468, 0.0], [2.234, 2.234, 1.724], [2.234, 6.702, 1.724], [0.0, 6.702, 3.447], [0.0, 2.234, 3.447], [0.0, 0.0, 4.912], [0.0, 4.468, 4.912], [2.234, 4.468, 6.376], [-2.234, 4.468, 6.376], [2.226, 2.225, 8.104], [2.27, 6.71, 8.101], [0.018, 6.725, 9.8], [0.013, 2.222, 9.862], [0.106, 4.513, 11.25], [4.371, 4.444, 11.341], [-2.174, 4.396, 12.603], [2.189, 4.334, 12.882], [2.33, 6.586, 14.417], [2.0, 1.931, 14.455], [-0.135, 1.063, 15.049], [-2.126, 4.306, 15.478], [0.141, 7.75, 16.0], [0.068, 3.276, 16.067], [1.181, 5.509, 16.222], [2.344, 3.052, 16.714], [-0.981, 5.398, 17.454], [3.363, 5.355, 17.442], [-3.314, 4.288, 17.941], [-0.849, 3.139, 18.385], [1.335, 2.039, 18.835], [1.355, 6.56, 18.942], [2.419, 4.307, 19.436], [-0.905, 6.317, 19.851], [0.246, 4.102, 20.434], [0.176, 8.637, 20.39], [-2.074, 3.02, 20.968], [0.381, 1.875, 21.382], [-1.834, 5.281, 21.88], [2.582, 5.262, 21.988], [-0.788, 7.543, 22.435], [0.362, 5.084, 22.88]]}}, {"contact_face": "(001)", "contact_strains_percent": [4.0, -5.4], "area_angstrom2": 99.8, "formula": "Cd20Pt50Si40Te45Zn27", "electron_barrier_eV": 0.92, "hole_barrier_eV": 0.56, "interface_energy_J_per_m2": 0.73, "rough_electron_barriers_at_the_semiconductors_upper_and_lower_faces_from_the_field_in_its_middle_eV": [1.06, 0.78], "k_mesh": [4, 2, 1], "largest_force_eV_per_angstrom": 0.086, "relaxation_settled": true, "thickest_mixed_layer_angstrom": 0.0, "contact_atoms": 90, "contact_atoms_over_3.6_angstrom_from_the_semiconductors": 60, "structure_from_the_learned_potential": {"lattice_angstrom": [[4.468, 4.468, 0.0], [-13.403, 8.936, 0.0], [-5.179, 3.652, 42.901]], "species": ["Pt", "Pt", "Pt", "Pt", "Pt", "Si", "Si", "Si", "Si", "Si", "Si", "Si", "Si", "Si", "Si", "Pt", "Pt", "Pt", "Pt", "Pt", "Pt", "Pt", "Pt", "Pt", "Pt", "Zn", "Zn", "Zn", "Zn", "Zn", "Zn", "Te", "Te", "Te", "Te", "Te", "Cd", "Cd", "Cd", "Cd", "Cd", "Te", "Te", "Te", "Te", "Te", "Zn", "Zn", "Zn", "Zn", "Zn", "Te", "Te", "Te", "Te", "Te", "Cd", "Cd", "Cd", "Cd", "Cd", "Te", "Te", "Te", "Te", "Te", "Zn", "Zn", "Zn", "Zn", "Zn", "Te", "Te", "Te", "Te", "Te", "Cd", "Cd", "Cd", "Cd", "Cd", "Te", "Te", "Te", "Te", "Te", "Zn", "Zn", "Zn", "Zn", "Zn", "Te", "Te", "Te", "Te", "Te", "Cd", "Cd", "Cd", "Cd", "Cd", "Te", "Te", "Te", "Te", "Te", "Zn", "Zn", "Zn", "Zn", "Te", "Te", "Zn", "Te", "Te", "Te", "Zn", "Pt", "Pt", "Pt", "Pt", "Pt", "Pt", "Pt", "Pt", "Pt", "Pt", "Si", "Si", "Si", "Si", "Si", "Si", "Si", "Si", "Si", "Si", "Pt", "Pt", "Pt", "Pt", "Pt", "Pt", "Pt", "Pt", "Pt", "Pt", "Si", "Si", "Si", "Si", "Si", "Si", "Si", "Si", "Si", "Si", "Pt", "Pt", "Pt", "Pt", "Pt", "Pt", "Pt", "Pt", "Pt", "Pt", "Si", "Si", "Si", "Si", "Si", "Si", "Si", "Si", "Si", "Si", "Pt", "Pt", "Pt", "Pt", "Pt"], "cartesian_positions_angstrom": [[-4.798, 6.56, -18.714], [-1.202, 5.711, -18.696], [-8.358, 7.391, -18.749], [-11.879, 8.273, -18.635], [2.338, 4.777, -18.675], [-0.148, 1.633, -17.988], [-9.897, 9.638, -17.97], [-6.482, 8.842, -17.879], [-2.834, 7.948, -17.79], [-3.704, 2.575, -17.784], [-1.54, 4.195, -16.839], [2.035, 3.19, -16.778], [-5.109, 5.044, -16.715], [-8.715, 5.788, -16.716], [-7.625, 11.709, -16.37], [4.055, 4.407, -16.355], [-3.059, 6.123, -16.331], [-6.688, 7.003, -16.389], [-9.876, 7.914, -16.301], [0.545, 5.243, -16.228], [-9.682, 10.651, -15.882], [-0.025, 2.609, -15.805], [-6.379, 9.762, -15.722], [-2.614, 8.83, -15.58], [-3.383, 3.461, -15.586], [-1.11, 6.751, -14.835], [-11.932, 9.573, -14.831], [-4.756, 7.618, -14.897], [-1.916, 1.273, -14.701], [-8.493, 8.73, -14.366], [0.138, 4.278, -13.796], [-2.381, 4.379, -12.996], [-6.486, 4.437, -12.901], [-6.334, 8.89, -12.859], [-10.697, 8.933, -12.651], [2.322, 4.477, -12.399], [-2.402, 6.702, -11.214], [-6.73, 6.605, -11.118], [-6.669, 11.082, -11.062], [-2.322, 2.402, -10.934], [-11.134, 11.023, -10.85], [-8.908, 6.687, -9.316], [-4.509, 6.684, -9.334], [-0.154, 6.718, -9.344], [-0.03, 2.265, -9.267], [-8.841, 11.169, -9.257], [-8.922, 8.915, -7.828], [-4.479, 4.456, -7.852], [-4.461, 8.913, -7.85], [-0.001, 0.022, -7.82], [0.002, 4.521, -7.84], [-11.169, 8.936, -6.376], [-2.234, 8.936, -6.376], [-6.702, 8.936, -6.376], [2.234, 4.468, -6.376], [-2.234, 4.468, -6.376], [-6.702, 11.169, -4.653], [-2.234, 6.702, -4.653], [-6.702, 6.702, -4.653], [-11.169, 11.169, -4.653], [-2.234, 2.234, -4.653], [-8.936, 6.702, -2.929], [0.0, 6.702, -2.929], [-4.468, 6.702, -2.929], [-8.936, 11.169, -2.929], [0.0, 2.234, -2.929], [-8.936, 8.936, -1.464], [-4.468, 4.468, -1.464], [-4.468, 8.936, -1.464], [0.0, 0.0, -1.464], [0.0, 4.468, -1.464], [-11.169, 8.936, 0.0], [-2.234, 8.936, 0.0], [-6.702, 8.936, 0.0], [2.234, 4.468, 0.0], [-2.234, 4.468, 0.0], [-6.702, 11.169, 1.724], [-2.234, 6.702, 1.724], [-6.702, 6.702, 1.724], [-11.169, 11.169, 1.724], [-2.234, 2.234, 1.724], [-8.936, 6.702, 3.447], [0.0, 6.702, 3.447], [-4.468, 6.702, 3.447], [-8.936, 11.169, 3.447], [0.0, 2.234, 3.447], [-8.936, 8.936, 4.912], [-4.468, 4.468, 4.912], [-4.468, 8.936, 4.912], [0.0, 0.0, 4.912], [0.0, 4.468, 4.912], [-11.169, 8.936, 6.376], [-2.234, 8.936, 6.376], [-6.702, 8.936, 6.376], [2.234, 4.468, 6.376], [-2.234, 4.468, 6.376], [-6.671, 11.152, 8.153], [-2.408, 6.7, 8.078], [-6.735, 6.68, 8.184], [-11.111, 11.166, 8.064], [-2.093, 2.239, 8.034], [0.035, 6.626, 9.564], [-4.518, 6.817, 9.876], [0.081, 2.34, 9.816], [-8.956, 11.328, 9.878], [-8.99, 6.798, 10.046], [-4.357, 4.432, 10.81], [-8.994, 9.128, 11.29], [0.066, 4.607, 11.228], [-0.04, 0.172, 11.306], [-2.108, 8.583, 12.272], [-2.202, 4.44, 12.557], [-8.283, 6.066, 12.637], [2.214, 4.96, 12.749], [-11.312, 8.978, 12.795], [-6.882, 8.414, 12.913], [-3.229, 6.656, 13.721], [-2.13, 2.634, 14.617], [-4.711, 8.906, 14.626], [-1.202, 8.054, 14.771], [-8.264, 9.842, 14.714], [1.557, 1.795, 14.745], [-8.592, 7.078, 15.067], [-7.699, 12.498, 15.203], [-1.574, 5.256, 15.333], [2.029, 4.402, 15.298], [-5.042, 6.19, 15.379], [-6.212, 10.585, 15.644], [-9.789, 11.414, 15.674], [-0.072, 3.267, 15.735], [-7.2, 5.14, 15.779], [-3.656, 4.12, 15.863], [-8.469, 8.832, 16.791], [-2.208, 1.723, 16.818], [-4.858, 7.995, 16.834], [-1.263, 7.026, 16.875], [-12.039, 9.775, 16.849], [0.316, 4.808, 17.619], [3.915, 3.919, 17.583], [-10.394, 7.531, 17.63], [-6.864, 6.659, 17.676], [-3.252, 5.729, 17.729], [-3.792, 3.054, 18.231], [-0.291, 2.167, 18.196], [-2.909, 8.447, 18.185], [-6.503, 9.358, 18.097], [-10.099, 10.217, 18.188], [-1.678, 4.328, 18.941], [1.888, 3.404, 18.866], [-5.286, 5.24, 18.934], [-8.862, 6.125, 18.909], [-7.959, 11.451, 18.872], [0.38, 5.821, 19.936], [-0.498, 0.462, 19.891], [-3.2, 6.785, 19.96], [-6.775, 7.715, 19.912], [-10.324, 8.544, 19.909], [-2.059, 2.654, 20.63], [1.534, 1.732, 20.585], [-1.157, 8.062, 20.653], [-4.736, 8.949, 20.622], [-8.292, 9.809, 20.617], [2.014, 4.406, 21.21], [-7.822, 12.461, 21.235], [-1.618, 5.367, 21.253], [-5.209, 6.285, 21.256], [-8.747, 7.148, 21.253], [-3.63, 4.046, 21.962], [-0.05, 3.103, 21.899], [-7.226, 4.988, 21.965], [-6.323, 10.391, 21.959], [-9.9, 11.246, 21.941], [-2.168, 1.598, 22.954], [-11.967, 9.665, 22.934], [-1.222, 6.989, 23.007], [-4.839, 7.926, 22.966], [-8.404, 8.826, 22.961], [-3.366, 5.745, 23.654], [0.206, 4.806, 23.531], [-6.982, 6.705, 23.694], [-10.514, 7.577, 23.79], [3.772, 3.951, 23.76]]}, "structure_relaxed_in_r2scan": {"lattice_angstrom": [[4.468, 4.468, 0.0], [-13.403, 8.936, 0.0], [-5.196, 3.735, 42.834]], "species": ["Pt", "Pt", "Pt", "Pt", "Pt", "Si", "Si", "Si", "Si", "Si", "Si", "Si", "Si", "Si", "Si", "Pt", "Pt", "Pt", "Pt", "Pt", "Pt", "Pt", "Pt", "Pt", "Pt", "Zn", "Zn", "Zn", "Zn", "Zn", "Zn", "Te", "Te", "Te", "Te", "Te", "Cd", "Cd", "Cd", "Cd", "Cd", "Te", "Te", "Te", "Te", "Te", "Zn", "Zn", "Zn", "Zn", "Zn", "Te", "Te", "Te", "Te", "Te", "Cd", "Cd", "Cd", "Cd", "Cd", "Te", "Te", "Te", "Te", "Te", "Zn", "Zn", "Zn", "Zn", "Zn", "Te", "Te", "Te", "Te", "Te", "Cd", "Cd", "Cd", "Cd", "Cd", "Te", "Te", "Te", "Te", "Te", "Zn", "Zn", "Zn", "Zn", "Zn", "Te", "Te", "Te", "Te", "Te", "Cd", "Cd", "Cd", "Cd", "Cd", "Te", "Te", "Te", "Te", "Te", "Zn", "Zn", "Zn", "Zn", "Te", "Te", "Zn", "Te", "Te", "Te", "Zn", "Pt", "Pt", "Pt", "Pt", "Pt", "Pt", "Pt", "Pt", "Pt", "Pt", "Si", "Si", "Si", "Si", "Si", "Si", "Si", "Si", "Si", "Si", "Pt", "Pt", "Pt", "Pt", "Pt", "Pt", "Pt", "Pt", "Pt", "Pt", "Si", "Si", "Si", "Si", "Si", "Si", "Si", "Si", "Si", "Si", "Pt", "Pt", "Pt", "Pt", "Pt", "Pt", "Pt", "Pt", "Pt", "Pt", "Si", "Si", "Si", "Si", "Si", "Si", "Si", "Si", "Si", "Si", "Pt", "Pt", "Pt", "Pt", "Pt"], "cartesian_positions_angstrom": [[-4.766, 6.417, -18.653], [-1.158, 5.55, -18.703], [-8.332, 7.3, -18.714], [-11.857, 8.149, -18.621], [2.386, 4.624, -18.656], [-0.158, 1.616, -18.01], [-9.934, 9.619, -17.94], [-6.472, 8.79, -17.863], [-2.799, 7.925, -17.839], [-3.85, 2.623, -17.806], [-1.574, 3.973, -16.838], [2.061, 3.449, -16.526], [-5.043, 5.373, -16.384], [-8.704, 5.757, -16.726], [-7.615, 11.549, -16.35], [4.189, 4.384, -16.392], [-2.845, 6.077, -16.387], [-6.748, 7.036, -16.304], [-9.887, 7.885, -16.311], [0.381, 5.26, -16.272], [-9.775, 10.694, -15.882], [0.059, 2.553, -15.799], [-6.277, 9.691, -15.686], [-2.58, 8.813, -15.642], [-3.543, 3.517, -15.62], [-1.152, 6.796, -14.672], [-11.792, 9.424, -14.868], [-4.699, 7.643, -14.926], [-1.998, 1.313, -14.885], [-8.534, 8.716, -14.378], [0.09, 4.383, -13.84], [-2.393, 4.302, -12.981], [-6.743, 4.366, -12.859], [-6.378, 8.981, -12.86], [-10.699, 8.962, -12.586], [2.313, 4.478, -12.511], [-2.366, 6.606, -11.157], [-6.695, 6.648, -11.184], [-6.691, 11.116, -11.023], [-2.304, 2.312, -10.928], [-11.146, 11.095, -10.854], [-8.874, 6.695, -9.339], [-4.52, 6.681, -9.343], [-0.134, 6.709, -9.335], [-0.031, 2.266, -9.258], [-8.863, 11.184, -9.238], [-8.925, 8.909, -7.836], [-4.485, 4.466, -7.848], [-4.459, 8.932, -7.861], [0.002, 0.027, -7.811], [0.001, 4.513, -7.829], [-11.169, 8.936, -6.376], [-2.234, 8.936, -6.376], [-6.702, 8.936, -6.376], [2.234, 4.468, -6.376], [-2.234, 4.468, -6.376], [-6.702, 11.169, -4.653], [-2.234, 6.702, -4.653], [-6.702, 6.702, -4.653], [-11.169, 11.169, -4.653], [-2.234, 2.234, -4.653], [-8.936, 6.702, -2.929], [0.0, 6.702, -2.929], [-4.468, 6.702, -2.929], [-8.936, 11.169, -2.929], [0.0, 2.234, -2.929], [-8.936, 8.936, -1.464], [-4.468, 4.468, -1.464], [-4.468, 8.936, -1.464], [0.0, 0.0, -1.464], [0.0, 4.468, -1.464], [-11.169, 8.936, 0.0], [-2.234, 8.936, 0.0], [-6.702, 8.936, 0.0], [2.234, 4.468, 0.0], [-2.234, 4.468, 0.0], [-6.702, 11.169, 1.724], [-2.234, 6.702, 1.724], [-6.702, 6.702, 1.724], [-11.169, 11.169, 1.724], [-2.234, 2.234, 1.724], [-8.936, 6.702, 3.447], [0.0, 6.702, 3.447], [-4.468, 6.702, 3.447], [-8.936, 11.169, 3.447], [0.0, 2.234, 3.447], [-8.936, 8.936, 4.912], [-4.468, 4.468, 4.912], [-4.468, 8.936, 4.912], [0.0, 0.0, 4.912], [0.0, 4.468, 4.912], [-11.169, 8.936, 6.376], [-2.234, 8.936, 6.376], [-6.702, 8.936, 6.376], [2.234, 4.468, 6.376], [-2.234, 4.468, 6.376], [-6.615, 11.17, 8.124], [-2.377, 6.704, 8.085], [-6.774, 6.698, 8.162], [-11.134, 11.164, 8.07], [-2.095, 2.242, 8.058], [0.055, 6.653, 9.646], [-4.51, 6.803, 9.846], [0.08, 2.304, 9.872], [-8.95, 11.275, 9.842], [-8.977, 6.641, 9.934], [-4.45, 4.471, 10.898], [-8.967, 8.952, 11.068], [0.144, 4.586, 11.261], [0.046, 0.069, 11.339], [-2.255, 8.723, 12.255], [-2.118, 4.559, 12.655], [-7.109, 6.511, 13.46], [2.307, 4.975, 12.776], [-11.215, 8.889, 12.855], [-6.7, 8.906, 12.601], [-3.351, 6.743, 13.74], [-2.126, 2.654, 14.586], [-4.778, 8.862, 14.718], [-1.225, 7.99, 14.734], [-8.276, 9.762, 14.646], [1.607, 1.832, 14.655], [-8.623, 6.999, 15.453], [-7.592, 12.506, 15.275], [-1.488, 5.22, 15.299], [2.053, 4.451, 15.292], [-5.147, 6.158, 15.355], [-6.299, 10.489, 15.7], [-9.72, 11.465, 15.533], [-0.023, 3.23, 15.695], [-7.24, 5.004, 15.834], [-3.672, 4.171, 15.772], [-8.55, 8.949, 16.828], [-2.254, 1.781, 16.823], [-4.904, 7.934, 16.877], [-1.287, 7.02, 16.857], [-12.05, 9.86, 16.817], [0.344, 4.772, 17.58], [3.952, 3.879, 17.515], [-10.415, 7.486, 17.655], [-6.809, 6.559, 17.695], [-3.224, 5.658, 17.658], [-3.867, 3.023, 18.25], [-0.332, 2.153, 18.196], [-2.951, 8.374, 18.206], [-6.564, 9.3, 18.147], [-10.154, 10.198, 18.241], [-1.671, 4.308, 18.893], [1.919, 3.396, 18.821], [-5.254, 5.206, 18.913], [-8.856, 6.136, 18.894], [-7.98, 11.461, 18.873], [0.386, 5.771, 19.906], [-0.505, 0.432, 19.84], [-3.207, 6.701, 19.946], [-6.805, 7.64, 19.916], [-10.375, 8.504, 19.917], [-2.058, 2.641, 20.564], [1.52, 1.753, 20.542], [-1.154, 8.024, 20.597], [-4.705, 8.907, 20.532], [-8.288, 9.797, 20.565], [2.022, 4.416, 21.183], [-7.911, 12.496, 21.227], [-1.6, 5.33, 21.22], [-5.235, 6.256, 21.25], [-8.794, 7.138, 21.245], [-3.636, 3.972, 21.922], [-0.06, 3.095, 21.862], [-7.235, 4.926, 21.911], [-6.318, 10.262, 21.88], [-9.911, 11.163, 21.909], [-2.153, 1.602, 22.916], [-11.962, 9.671, 22.931], [-1.23, 6.952, 22.983], [-4.812, 7.893, 22.923], [-8.431, 8.793, 22.959], [-3.415, 5.692, 23.527], [0.172, 4.794, 23.507], [-7.08, 6.657, 23.625], [-10.618, 7.522, 23.536], [3.72, 3.934, 23.634]]}}], "notes_on_the_results": {"notes": ["in cell 1 the two interfaces together are rich in the semiconductor's anions, as the search could choose among a face's endings and add atoms; a real contact with fewer to draw on could have another barrier", "the search could add or remove atoms at the chemical potentials given, as if from a reservoir, and the interface energy includes what that gained; had the two crystals been their only source, with pure elements left over or the alloy's proportions shifted, the same cells would give 1.21 J/m², or less if those elements reacted in turn", "along (001) this ordered alloy is a stack of pure planes, and the search tried only three of each face's four endings, so which parent compound's layer meets the contact, and a surplus of up to a plane, may come from that limit or from only a slight preference"]}, "run_times": ["structure search with the learned potential PET-MAD, 2 runs (68 to 182 atoms): 431 to 1,037 s each on 16 vCPUs (AMD EPYC).", "r²SCAN relaxation in our DFT code (68 atoms): 120 s on 16 vCPUs (AMD EPYC).", "r²SCAN single point in our DFT code (68 atoms): 245 s on 16 vCPUs (Intel Xeon).", "r²SCAN relaxation in our DFT code (182 atoms): 595 s on 60 vCPUs (AMD EPYC).", "r²SCAN single point in our DFT code (182 atoms): 131 s on 60 vCPUs (AMD EPYC)."]}